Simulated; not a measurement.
{"formula": "C16H10CoN12", "space_group": "C2/m", "property": "phonon spectrum", "method": {"name": "harmonic phonons by finite displacements in r²SCAN+rVV10", "program": "Our DFT code for the forces and phonopy 4.13 for the interpolation, with our own scripts for the force constants and sums", "known_error": "In our tests of r²SCAN, 11 of 136 crystals with a measured structure had an imaginary mode, and in 7 crystals whose lowest mode was at 20i to 73i cm⁻¹, VASP's lay within 9 cm⁻¹ of it."}, "notes": ["The force constants are from frozen waves at 8 distinct wavevectors, on a superlattice that is at least 14 Å across.", "Its magnetic state has less symmetry than its space group, as has any distortion that comes with it, which can split modes, and where it makes two kinds of one named point, the softer is listed.", "The LO–TO splitting is from Born charges and ε∞ found by perturbation theory in our DFT code with PBEsol+U, on the crystal as relaxed in PBEsol+U, with a U of 3.32 eV on Co, so the longitudinal modes and the highest frequency are less sure than the rest.", "The optical frequencies at Γ are without the shift of the longitudinal modes.", "The zone's boundary is listed only where a wave doubles the cell.", "The dispersion's lines are in the reciprocal axes of the conventional cell, and run from Γ up to the wave that doubles the primitive cell. A point with * is interpolated, which is least sure for the lowest branches, and can make a real mode imaginary. At ζ = 0 the longitudinal modes have their shift for that direction. The moments make some equivalent directions unlike. Each line is only one of those, and its indices don't say which. Only the lowest and the highest modes are listed, and … stands for the rest.", "A negative frequency is an imaginary one.", "Wavevectors q are in the reciprocal axes of the conventional cell.", "The remaining notes are on the crystal's structure and ground state.", "Without a U, the gap in r²SCAN+rVV10 of a compound with moments on an open d shell can be several times too narrow.", "r²SCAN+rVV10 can choose the wrong magnetic order, or give one to a crystal that really has none."], "caution": "Some of these results are doubtful; see the notes after them.", "structure": {"cell": {"a": 16.987, "b": 7.157, "c": 7.893, "beta": 114.91}, "sites": [["Co", "2a", 0, 0, 0], ["C", "4i", 0.1243, 0, 0.5132], ["C", "4i", 0.1651, 0, 0.3919], ["C", "4i", 0.1774, 0, 0.7021], ["C", "4i", 0.256, 0, 0.4617], ["C", "4i", 0.2687, 0, 0.7702], ["C", "4i", 0.3102, 0, 0.6527], ["C", "8j", 0.0458, 0.345, 0.8012], ["N", "4i", 0.1326, 0, 0.2006], ["N", "4i", 0.1968, 0, 0.1513], ["N", "4i", 0.2708, 0, 0.3054], ["N", "4i", 0.4315, 0, 0.2531], ["N", "8j", 0.0274, 0.2027, 0.8461], ["H", "4i", 0.0543, 0, 0.4592], ["H", "4i", 0.1494, 0, 0.8025], ["H", "4i", 0.3068, 0, 0.92], ["H", "4i", 0.3285, 0, 0.2929], ["H", "4i", 0.3802, 0, 0.7055]], "relaxed_in": "r²SCAN+rVV10", "starting_structure": "a measured one from the Crystallography Open Database"}, "values": {"has_imaginary_modes": true, "most_imaginary_frequency_cm-1": -157, "most_imaginary_at": "q = (1/2, 1/2, 0)", "highest_frequency_cm-1": 3301, "optical_frequencies_at_gamma_cm-1": [-91, 53, 54, 58, 62, 72, 72, 88, 91, 100, 108, 109, 111, 140, 159, 160, 180, 184, 192, 213, 215, 222, 225, 234, 249, 269, 272, 277, 280, 297, 425, 429, 438, 441, 487, 492, 507, 519, 528, 530, 554, 554, 584, 585, 643, 643, 665, 672, 690, 692, 756, 758, 777, 781, 797, 801, 844, 851, 860, 866, 921, 922, 954, 954, 988, 994, 1015, 1016, 1016, 1020, 1045, 1045, 1138, 1139, 1142, 1144, 1166, 1167, 1245, 1247, 1291, 1294, 1304, 1305, 1321, 1323, 1339, 1344, 1420, 1421, 1443, 1445, 1487, 1489, 1537, 1538, 1621, 1621, 1650, 1651, 2235, 2268, 2311, 2319, 3186, 3186, 3198, 3198, 3204, 3205, 3220, 3220, 3262, 3264], "highest_longitudinal_frequency_at_gamma_cm-1": 3301, "frequencies_at_zone_boundary_cm-1": {"q = (1/2, 1/2, 0)": [-157, 16, 34, 45, 57, 57, 70, 70, 80, 81, 91, 94, 109, 112, 132, 136, 147, 156, 167, 178, 189, 193, 194, 205, 225, 229, 230, 233, 260, 261, 282, 283, 302, 425, 431, 438, 441, 493, 496, 519, 520, 524, 529, 554, 556, 584, 585, 643, 643, 666, 671, 687, 691, 758, 762, 777, 781, 797, 801, 851, 854, 858, 867, 920, 923, 952, 955, 980, 987, 1015, 1016, 1018, 1019, 1044, 1045, 1137, 1139, 1142, 1143, 1167, 1167, 1245, 1247, 1291, 1293, 1304, 1305, 1322, 1322, 1346, 1357, 1420, 1421, 1443, 1445, 1487, 1488, 1537, 1537, 1621, 1621, 1650, 1651, 2262, 2298, 2309, 2318, 3186, 3186, 3198, 3198, 3204, 3205, 3220, 3220, 3263, 3264], "q = (1/2, 1/2, 1/2)": [-146, 39, 48, 54, 55, 59, 64, 65, 76, 82, 87, 96, 104, 124, 134, 137, 147, 166, 169, 174, 188, 192, 194, 204, 224, 228, 233, 236, 260, 260, 282, 284, 298, 425, 430, 437, 443, 494, 495, 518, 520, 526, 527, 550, 551, 584, 585, 645, 646, 666, 671, 686, 691, 757, 761, 778, 780, 795, 800, 850, 853, 859, 865, 916, 919, 953, 955, 983, 984, 1016, 1017, 1019, 1019, 1045, 1045, 1135, 1137, 1144, 1145, 1166, 1167, 1245, 1249, 1291, 1293, 1304, 1305, 1324, 1324, 1347, 1354, 1424, 1424, 1442, 1444, 1484, 1486, 1536, 1536, 1621, 1621, 1651, 1652, 2266, 2287, 2313, 2314, 3186, 3186, 3198, 3198, 3205, 3205, 3220, 3220, 3264, 3265], "q = (1, 0, 0)": [-95, 23, 30, 33, 54, 60, 60, 62, 72, 81, 81, 94, 97, 107, 113, 119, 141, 145, 160, 178, 184, 190, 209, 213, 224, 235, 236, 251, 263, 273, 278, 278, 304, 424, 431, 439, 441, 487, 492, 507, 520, 529, 531, 555, 556, 585, 585, 643, 643, 666, 672, 690, 692, 753, 762, 776, 781, 798, 801, 846, 851, 856, 867, 920, 923, 951, 956, 989, 994, 1015, 1016, 1018, 1018, 1045, 1045, 1137, 1140, 1143, 1143, 1167, 1167, 1246, 1248, 1292, 1293, 1302, 1306, 1321, 1324, 1339, 1344, 1420, 1421, 1443, 1446, 1488, 1489, 1536, 1538, 1621, 1622, 1650, 1651, 2234, 2268, 2312, 2322, 3186, 3186, 3198, 3198, 3204, 3205, 3220, 3220, 3267, 3278], "q = (0, 0, 1/2)": [-94, 16, 24, 45, 56, 60, 60, 62, 66, 73, 79, 89, 103, 110, 110, 119, 134, 160, 172, 178, 184, 193, 212, 212, 228, 229, 242, 253, 268, 273, 276, 282, 297, 425, 429, 437, 443, 488, 491, 507, 518, 526, 532, 550, 551, 584, 585, 644, 646, 665, 670, 690, 692, 756, 758, 778, 779, 796, 800, 843, 852, 861, 865, 916, 919, 952, 956, 991, 991, 1016, 1017, 1018, 1018, 1045, 1046, 1136, 1137, 1144, 1146, 1166, 1169, 1244, 1249, 1292, 1294, 1305, 1306, 1324, 1325, 1340, 1344, 1423, 1425, 1442, 1444, 1484, 1486, 1536, 1536, 1621, 1621, 1651, 1652, 2235, 2267, 2315, 2316, 3186, 3186, 3198, 3198, 3204, 3205, 3220, 3220, 3263, 3266], "q = (1, 0, 1/2)": [-94, 20, 32, 38, 42, 51, 60, 65, 77, 83, 87, 89, 102, 103, 123, 123, 144, 157, 164, 173, 186, 193, 209, 211, 224, 232, 237, 250, 263, 272, 276, 278, 302, 424, 430, 438, 443, 488, 491, 509, 518, 527, 532, 550, 551, 584, 584, 645, 646, 664, 671, 690, 693, 756, 760, 778, 780, 796, 800, 845, 852, 856, 866, 916, 919, 953, 955, 990, 993, 1016, 1017, 1017, 1020, 1045, 1046, 1135, 1139, 1145, 1145, 1166, 1167, 1245, 1249, 1292, 1293, 1304, 1306, 1324, 1325, 1340, 1344, 1423, 1425, 1442, 1444, 1485, 1486, 1535, 1537, 1621, 1621, 1652, 1652, 2235, 2267, 2316, 2318, 3186, 3186, 3198, 3198, 3205, 3205, 3220, 3220, 3265, 3283]}, "dispersion_cm-1": {"(ζ, 0, 0)": {"ζ = 0": [-92, 0, 0, 0, 53, 54, 58, 62, 72, 72, 88, 91, 100, 108, 111, 112, 140, "…", 3205, 3220, 3220, 3264, 3286], "ζ = 1/2*": [-94, 9, 25, 42, 43, 56, 60, 61, 71, 75, 86, 92, 95, 109, 112, "…", 3205, 3220, 3220, 3265, 3282], "ζ = 1": [-95, 23, 30, 33, 55, 60, 60, 62, 72, 81, 81, 94, 97, 107, 113, "…", 3205, 3220, 3220, 3267, 3278]}, "(0, ζ, 0)": {"ζ = 0": [-92, 0, 0, 0, 54, 54, 58, 62, 72, 72, 88, 92, 100, 108, 109, 113, 140, "…", 3205, 3220, 3220, 3262, 3264], "ζ = 1/2*": [-157, 18, 31, 47, 56, 57, 66, 71, 77, 86, 93, 94, 110, 111, 126, "…", 3204, 3205, 3220, 3220, 3262, 3266], "ζ = 1": [-95, 23, 30, 33, 55, 60, 60, 62, 72, 81, 81, 94, 97, 107, 113, "…", 3205, 3220, 3220, 3267, 3278]}, "(0, 0, ζ)": {"ζ = 0": [-92, 0, 0, 0, 53, 54, 58, 62, 72, 72, 88, 91, 100, 108, 109, 111, 140, "…", 3205, 3220, 3220, 3264, 3265], "ζ = 1/4*": [-93, 5, 25, 39, 40, 57, 64, 66, 68, 70, 80, 90, 100, 104, 110, "…", 3205, 3220, 3220, 3263, 3265], "ζ = 1/2": [-94, 16, 24, 45, 56, 60, 60, 62, 66, 73, 79, 89, 103, 110, 110, "…", 3204, 3205, 3220, 3220, 3263, 3266]}}, "density_of_states": {"bin_width_cm-1": 200, "percent_of_modes": [18, 9, 12, 10, 9, 10, 9, 7, 3, 0, 0, 3, 0, 0, 0, 3, 5], "percent_imaginary": 0.9}, "mean_frequency_cm-1": null, "zero_point_energy_meV_per_atom": null, "vibrational_entropy_J_per_K_mol_atoms": null, "isochoric_heat_capacity_J_per_K_mol_atoms": null}, "ground_state": {"method": "r²SCAN+rVV10", "program": "our DFT code", "energy_above_hull_meV_per_atom": 283, "magnetic_order": "antiferromagnetic"}, "notes_on_the_results": {"notes": ["There are imaginary modes at 8 of the 8 wavevectors that were calculated. The lowest calculated mode is 157i cm⁻¹ at q = (1/2, 1/2, 0). It has 91% of its kinetic energy on N. N moves furthest. So the crystal would distort at 0 K, unless zero-point motion prevents it. Heat can make such a structure stable, which harmonic phonons can't show.", "The sums over the modes don't count as values, since they need every mode to be real. With every imaginary mode, which is 0.9% of all, taken as a real one of the same size, the sums over the zone give a mean frequency of 988 cm⁻¹, a zero-point energy of 183.8 meV per atom, and at 298 K an entropy of 12.3 and a heat capacity of 10.7 J/(K·mol of atoms). The lowest gap in the spectrum runs from 286 to 297 cm⁻¹.", "The forces are those of its calculated antiferromagnetic order at 0 K.", "The remaining notes are on the crystal's structure and ground state.", "Its volume ends 5% smaller than in the measured structure from which it began. The calculation leaves out thermal and zero-point expansion.", "The spins lie 7.2 Å or more apart and hardly couple, so they would be paramagnetic at all but the lowest temperatures."]}, "run_times": {"this_property": ["Our DFT code, r²SCAN+rVV10 single point, 541 runs (spin-polarised): from 45 s (78 atoms, 32 k-points) to 5.9 min (156 atoms, 16 k-points) on 16 vCPUs, summing to 24 h.", "Our DFT code, PBEsol+U single point, 2 runs (78 atoms, 18 k-points, spin-polarised): 14 to 19 s each on 16 vCPUs (AMD EPYC).", "Our DFT code, PBEsol+U search for the lowest filling of the orbitals (78 atoms, 4 k-points, spin-polarised, light settings): 53 s on 16 vCPUs (AMD EPYC).", "Our DFT code, PBEsol+U relaxation, 3 runs (78 atoms, spin-polarised): from 21 s (12 k-points, 2 steps) to 2.7 min (18 k-points, 14 steps) on 16 vCPUs (AMD EPYC), summing to 4.0 min.", "Our DFT code, PBEsol+U single point with band energies, 2 runs (78 atoms, 48 k-points, spin-polarised): 61 s (bands at 55 k-points) and 85 s (bands at 73 k-points) on 16 vCPUs (AMD EPYC).", "Our DFT code, PBEsol+U DFPT permittivity and Born charges with their ground state (78 atoms, 3×3×3 k-mesh, further k-points of its own for the field's response, spin-polarised): 14 min on 16 vCPUs (AMD EPYC).", "phonopy, phonon spectrum and thermal properties from given force constants (39 atoms): 31 s on 4 vCPUs (AMD EPYC).", "phonopy, phonon density of states from given force constants (39 atoms): 10 s on 4 vCPUs (AMD EPYC).", "phonopy, phonon dispersion from given force constants (39 atoms): 3 s on 4 vCPUs (AMD EPYC).", "Together these used 392 vCPU-hours."]}}